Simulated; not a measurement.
{"formula": "Y2SiO5", "space_group": "P2_1/c", "property": "relaxed structure and formation energy", "method": {"name": "r²SCAN", "program": "dft", "known_error": "On oxides and halides in our tests, it missed measured formation enthalpies by 0.07 eV per atom and volumes by 1% on average. Its competing phases and elements may have used any of our builds. Put on one zero, their energies agreed within 0.13 meV per atom in nine of ten, but about one magnetic run in fifty ended in another state."}, "notes": ["A learned potential took the relaxation's first steps, and DFT finished it. No distortion of lower symmetry was looked for, except any that an order of spins or orbitals brings, so the crystal may be unstable against one.", "The hull is built from a list of measured and predicted phases of these elements, in the same method. Most of those were relaxed by a learned potential and then loosely by DFT, which in a few left the potential's cell as it was.", "In our tests the cohesive energies of 22 transition metals missed by 0.4 eV per atom on average, and a compound carries its elements' errors in proportion.", "A label such as Y1 counts that element's sites, in the structure's order.", "The formation energy is relative to hcp Y (ferromagnetic in r²SCAN, unlike the real metal; the moments lower that metal by about 40 meV per Y atom), diamond Si and O₂ molecules.", "The relaxed crystal is itself among the listed phases, one from the Materials Project.", "The gap in r²SCAN is typically 20 to 30% too narrow, by our tests."], "structure": {"cell": {"a": 9.051, "b": 6.872, "c": 6.689, "beta": 106.13}, "sites": [["Y", "4e", 0.0268, 0.1253, 0.2325], ["Y", "4e", 0.3763, 0.1394, 0.0621], ["Si", "4e", 0.2995, 0.5884, 0.0277], ["O", "4e", 0.1153, 0.6352, 0.9922], ["O", "4e", 0.1139, 0.119, 0.94], ["O", "4e", 0.292, 0.0713, 0.3404], ["O", "4e", 0.3747, 0.0487, 0.728], ["O", "4e", 0.3961, 0.7188, 0.5216]], "relaxed_in": "r²SCAN", "before_relaxation": {"source": "a calculated one from the Open Quantum Materials Database", "space_group": "P2_1/c", "cell": {"a": 9.028, "b": 6.898, "c": 6.671, "beta": 106.44}, "sites": [["Y", "4e", 0.0262, 0.1262, 0.2322], ["Y", "4e", 0.3787, 0.1407, 0.0674], ["Si", "4e", 0.2986, 0.5892, 0.0308], ["O", "4e", 0.1131, 0.6356, 0.9938], ["O", "4e", 0.1152, 0.1179, 0.9414], ["O", "4e", 0.2924, 0.0715, 0.3436], ["O", "4e", 0.3744, 0.0479, 0.7334], ["O", "4e", 0.3966, 0.7183, 0.5263]]}}, "values": {"formation_energy_eV_per_atom": -3.644, "energy_above_hull_meV_per_atom": 12, "cohesive_energy_eV_per_atom": 7.03, "band_gap_eV": 5.41, "gap_is_direct": false, "least_direct_gap_eV": 5.57, "density_g_per_cm3": 4.75, "volume_Å3_per_atom": 12.49, "magnetic_order": "none", "dimensions_of_bonding": 3, "is_polar": false, "nearest_neighbours_Å": {"Si–O": 1.59, "Y–O": 2.23}, "neighbours": {"Y1": "7 O at 2.23 to 2.52 Å", "Y2": "8 O at 2.25 to 2.64 Å [1 more O at 3.12 Å]", "Si": "4 O (1 at 1.59, 1 at 1.62 and 2 at 1.65 Å) [SiO₄ tetrahedron, angles 99 to 116°]", "O1, O3 and O4": "1 Si at 1.62 to 1.65 Å and 3 Y at 2.25 to 2.64 Å", "O2": "4 Y at 2.23 to 2.30 Å", "O5": "1 Si at 1.59 Å and 2 Y at 2.34 and 2.49 Å"}, "shortest_distances_of_other_pairs_Å": {"Y–Si": 3.07, "Y–Y": 3.23, "Si–Si": 3.94}, "lowest_mixture_of_other_formulas": [{"formula": "Y2Si2O7", "space_group": "C2/m", "share_of_atoms": 0.688, "formation_energy_eV_per_atom": -3.505, "structure_is_from": "the Materials Project"}, {"formula": "Y2O3", "space_group": "Ia-3", "share_of_atoms": 0.312, "formation_energy_eV_per_atom": -3.871, "structure_is_from": "the Materials Project"}], "energy_above_that_mixture_meV_per_atom": -24}, "measured": ["Measured on Y2SiO5 (C2/c): density 4.54 g/cm³.", "Measured on Y2SiO5 (phase not stated): density 4.44 g/cm³.", "Measured on Y2SiO5 (C2/c): density 4.44 g/cm³ (single crystal, X-ray density, X-ray diffraction).", "Measured on Y2SiO5 (C2/c): formation enthalpy -2868 kJ/mol (high-temperature drop solution calorimetry).", "Measured on Y2SiO5 (C2/c): optical gap 6.69 eV (8 K).", "Measured on Y2SiO5 (C2/c): volume 13.83 Å³/atom (diffraction)."], "notes_on_the_results": {"notes": ["Through its 7 O, Y1 shares edges with 8 Y and 1 Si, and corners with 1 Y and 2 Si. Through its 8 O, Y2 shares a face with 1 Y, edges with 4 Y and 1 Si, and corners with 3 Y and 5 Si. Through its 4 O, Si shares edges with 2 Y, and corners with 7 Y.", "The crystal lies 12 meV per atom above another structure of this formula, a measured one (COD 1542007) in space group C2/c. That structure has a formation energy of −3.656 eV per atom and 13.4 Å³ per atom, and is listed with 32 atoms in its primitive cell. On its own mesh of k-points, that structure's gap is 5.4 eV in r²SCAN.", "No moments survive from a start with parallel spins.", "The band gap is indirect, from a point near k = (0, 0.47, 0) to Γ. The least direct gap lies at a point near k = (0, 0.3, 0). Here k is in the reciprocal axes of the conventional cell."]}, "run_times": {"relaxation_and_ground_state": ["The learned potential PET-MAD, first guess at the structure, which DFT may not use (32 atoms): 17 s on 4 vCPUs (AMD EPYC).", "r²SCAN single point, 2 runs (32 atoms): 9 s (24 k-points, spin-polarised) and 11 s (96 k-points) on 16 vCPUs (AMD EPYC).", "r²SCAN relaxation (32 atoms, 24 k-points, 6 steps): 11 s on 16 vCPUs (AMD EPYC).", "r²SCAN single point with band energies, 3 runs (32 atoms, 24 k-points): from 6 s (bands at 22 k-points) to 18 s (bands at 84 k-points) on 16 vCPUs (AMD EPYC), summing to 30 s.", "Together these used 17 vCPU-minutes."]}}